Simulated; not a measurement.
{"formula": "CoFe2Se4", "space_group": "C2/m", "property": "dilute substitutional solute", "of": {"solute": "Si"}, "method": {"name": "r²SCAN supercell, relaxed in a fixed cell and corrected for its strain", "program": "dft", "known_error": "In pure non-magnetic metals, plain r²SCAN missed 22 measured heats of solution by 0.13 eV on average and up to 0.5, 32 changes of volume by 0.6 Å³ and up to 3.8, with transition metals' the worst, and 18 bindings with a vacancy by 0.07 eV and up to 0.2, and all three heats at saturation were 0.3 to 0.7 eV too high; no compound was checked; no magnet was checked in this functional."}, "notes": ["One atom of Si took the place of one of Fe or Co or Se in an antiferromagnetic supercell of 56 atoms that repeats every 10.5 Å, and the atoms were relaxed in the fixed cell. Each of four unlike sites was calculated.", "An element's sites are numbered in the order in which the structure lists them.", "The remaining notes are on the crystal's structure and ground state.", "Without a U, r²SCAN can turn an insulating sulfide or selenide with moments into a metal, as r²SCAN did GaV₄S₈ in our tests, though most such metals had no gap in HSE06 either.", "r²SCAN can give a metal moments that are too large, or that the real one lacks, and can choose the wrong order."], "caution": "The crystal's structure or ground state is in some doubt; see the notes after the results.", "values": {"replaces": "Fe", "heat_of_solution_from_its_element_eV": -0.1, "chemical_potential_of_the_replaced_atom_for_that_heat_from_its_element_eV": -0.56, "heat_of_solution_at_saturation_eV": 0.81, "change_of_volume_Å3_per_solute_atom": 7.1}, "structure": {"cell": {"a": 14.817, "b": 3.375, "c": 7.089, "beta": 129.01}, "sites": [["Co", "2a", 0, 0, 0], ["Fe", "4i", 0.2281, 0, 0.3084], ["Se", "4i", 0.1222, 0, 0.4727], ["Se", "4i", 0.3797, 0, 0.0141]], "relaxed_in": "r²SCAN", "starting_structure": "a calculated one from the Materials Project"}, "ground_state": {"method": "r²SCAN", "program": "dft", "energy_above_hull_meV_per_atom": 99, "magnetic_order": "antiferromagnetic"}, "notes_on_the_results": {"notes": ["Its heat of solution on Fe is −0.10 eV, counted from Si (space group Fd-3m), so dissolving it gives off heat. By these energies the host lies above a mixture of other phases, and so can't grow in equilibrium. The conditions that those would set stand in for its growth, with a chemical potential, counted from the element at 0 K, of −0.56 eV for Fe. The heat would be 0.38 eV on Co, 1.35 eV on Se1 and 1.44 eV on Se2. At saturation the heat on Fe is 0.81 eV, with chemical potentials, counted from the elements at 0 K, of −0.91 eV for Si and −0.56 eV for Fe, in equilibrium with solid Co₃Se₄ from the Materials Project, solid CoSe₂ from the Materials Project, solid Fe₄Se₅ from our own calculations and solid SiSe₂ from the Materials Project. That heat depends on how stable solid Fe₄Se₅ really is, for which only a predicted structure was used. The higher the heat at saturation, the less dissolves. The host lies 99 meV per atom above its competing phases of other formulas, and is taken as level with them for the chemical potentials, which is a convention: setting them by the host and some of those phases could move a heat by many times that much.", "With the Si on Fe, relaxing moves the nearest atoms: 5 Se by between 0.27 Å inwards and 0.04 Å outwards; 1 Co by 0.17 Å outwards. The Si ends 0.15 Å off the site, and as nearest neighbours has 5 Se at 2.35 to 2.42 Å and 1 Co at 2.84 Å. By the cell's stress and the host's bulk modulus, each atom of Si would swell the crystal by 7.1 Å³, or 36% of a mean atom's volume. The Si itself has next to no moment. The cell has a net moment of 3.54 μB.", "On Co the Si would change the volume by +9.7 Å³, and has 6 Se at 2.42 to 2.65 Å and 2 Fe at 2.77 Å. On Se1 it would change the volume by −4.0 Å³, and has 1 Co at 2.23 Å and 3 Fe at 2.27 to 2.45 Å. On Se2 it would change the volume by +7.1 Å³, and has 2 Co at 2.31 Å, 1 Se at 2.49 Å and 2 Fe at 2.53 to 2.57 Å.", "No site between the atoms was calculated. Each cell was relaxed again after the Si had been pushed 0.3 Å off its place, so that no symmetry could hold it. That gained no more than 0.02 eV. A lower form may still have been missed. Zero-point motion and the entropy of vibrations are left out.", "The remaining notes are on the crystal's structure and ground state.", "The crystal's relaxation moved far from the starting structure.", "Another structure of this formula, one from the Materials Project in space group Cm, lies 8 meV per atom below the crystal.", "In its magnetic order, a distortion strains the crystal by up to 0.3% and shifts atoms by up to 0.03 Å, which is averaged out in the structure that is given."]}, "run_times": {"this_property": ["Choice of a supercell: 2 s on 16 vCPUs (AMD EPYC).", "r²SCAN single point, 7 runs (spin-polarised): from 2.0 min (14 atoms, 600 k-points) to 41 min (56 atoms, 150 k-points) on 16 vCPUs, summing to 80 min.", "r²SCAN relaxation in a fixed cell, 12 runs (56 atoms, 18 k-points, spin-polarised): from 60 s (5 steps) to 8.1 min (11 steps) on 16 vCPUs, summing to 53 min.", "Together these used 35 vCPU-hours.", "Its runs, timed or not, include those on the perfect crystal, but not any shared ones behind its elements' energies and its competing phases."]}}